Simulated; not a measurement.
{"property": "core-level binding energies and their shifts (XPS)", "surface": "bare Si₀.₅Ge₀.₅(100), with buckled dimers (p(2×2))", "species": "TiCl4 (titanium tetrachloride), after a reaction on the surface. It is split into Cl3Ti (bonded to the surface's Ge and Si) and Cl (bonded to the surface's Si). Within the adsorbate 1 Ti–Cl bond opened.", "structure_from": "r²SCAN+rVV10 in our DFT code relaxed it, after a search with a learned potential. That search was for the whole adsorbate and met this product on the way, so other products may lie lower, and the barrier to it wasn't calculated. In that functional it lies at -2.17 eV from the clean slab and the free adsorbate.", "series": ["Core levels of the products of the adsorption of compounds of Ti on bare Si₀.₅Ge₀.₅(100), with buckled dimers (p(2×2)), changing the ligands", "Core levels of the products of the adsorption of the compounds MCl4 on bare Si₀.₅Ge₀.₅(100), with buckled dimers (p(2×2)), changing the central atom M", "Core levels of the products of the adsorption of TiCl4 on the bare (100) faces of group IV, changing the crystal", "Core levels of the products of the adsorption of TiCl4 on Si₀.₅Ge₀.₅(100), changing how the surface is ended"], "slab": "The slab was cut from the bulk crystal, with 7 atomic layers and an H-capped back. The lowest 2 layers and their H are held. Here its cell has 28 Si, 28 Ge, 16 H, Ti and 4 Cl in all, on 1.22 nm², which makes 0.82 of the added species per nm². The alloy is one random arrangement, with each layer half Ge and every dimer Si–Ge, whereas Ge gathers at a real face.", "definition": "A binding energy is the energy that takes one electron out of that atom's core shell, with the other electrons relaxed and the nuclei held, as in the main line of an X-ray photoelectron spectrum (XPS). It counts from the clean face's vacuum level, with the substrate's own lines held where they are on the clean face, as spectra are aligned in practice. A measured spectrum counts from the sample's Fermi level, and so lies several eV lower, so it's the distances between the lines here, the substrate's included, that compare with one. A shift is this line less the other, so that a positive one is a higher binding energy. Its initial-state part is the change in the depth of the shell's Kohn–Sham level without a hole, and its final-state part is the rest, which is negative where the hole is better screened. Satellites, multiplets and vibrations are left out.", "method": "Plane-wave PAW DFT in VASP 6.6.1, in r²SCAN, HSE06 and PBEsol, all on that one structure, with a cutoff of 450 eV, real-space projectors, Gaussian smearing of 0.05 eV, a shifted 2×2 mesh, and the Coulomb kernel cut off across the vacuum. The PAW files are Si_GW, Ge_d, H, Ti_sv and Cl_GW. Each energy is the difference of two self-consistent total energies, with and without the hole (ΔSCF). The hole is spherical and has no spin, and the rest of the core is frozen. The runs have no spin. The electron leaves the slab. Our own classical correction turns the thin slab, with a hole in every cell, into a thick solid with one hole. It treats the hole as a charge in a layered dielectric (after Komsa and Pasquarello, Phys. Rev. Lett. 110, 095505, 2013), whose permittivity is the slab's own answer to a field in r²SCAN. With a hole the bands' fillings are held, with few or no empty bands, so VASP's warnings of too few bands and of their order are expected. The energy is minimised until a step gains under 3 meV, or for at most 16 steps (twice, if those still gain over 30), in PBEsol from the ground state's orbitals, and then in each other functional from the last one's. That aims at the state which grows out of the ground state, though where the hole pulls an empty level down, electrons can drift into it. Ge's 3d shell is in the valence, so a hole in its 3p shell stands in for one in 3d. HSE06 took one point of that mesh, plus r²SCAN's change from there to the whole mesh. Charges are Bader's, from critic2, and count the hole's own. They're only a rough guide to a shift, since a hole makes its atom's basin swell, and the border between two atoms of one element moves easily. So a species' gain of Bader electrons overstates what the hole draws from the slab, most of all where its atom is bonded to the surface. A bond here is a distance within about 0.4 Å of the sum of two covalent radii.", "scale": "The calculation gives only differences, so each functional is made to match one measured line of each element, which no shift depends on: Ti 2p3/2 at 453.8 eV from the Fermi level in titanium (as given by the X-Ray Data Booklet), with HSE06 made to match r²SCAN on TiCl4 gas instead; Cl 2p3/2 at 207.39 eV in HCl gas (as given by Beach, 1985); Si 2p3/2 at 107.1 eV in SiH4 gas (our estimate from the 107.3 eV that Ozaki et al., 2016 give for Si 2p, which we take for the doublet's centre); Ge 3d5/2 at 36.85 eV in GeH4 gas (our estimate from the unresolved doublet's 36.9 eV in Perry and Jolly, 1973, on a later calibration). ", "known_errors": "Our lab check was on bare and ended faces of Si, Ge, diamond and SiC, small organic molecules on Si and Ge, and bare III–V faces. r²SCAN missed 31 measured shifts between two lines of one element in one sample by 0.12 eV on average, or 25% of their mean size (HSE06 by 0.12 eV and PBEsol by 0.14 eV), and by 0.6 at most, and had the right sign in 24 of the 25 of 0.2 eV or more. It missed 6 distances between lines of unlike elements by 0.17 eV on average, or 0.06% (HSE06 by 0.16 eV and PBEsol by 0.24 eV), and by 0.3 at most. In a change of those from one species or surface to another it missed by 0.23 eV, or 25% of the changes' mean size. That met our own marks. It had no case like this one, with such a species on this sort of substrate, so these values' errors may be larger. A transition metal's own line in a compound is less sure: r²SCAN missed 6 measured shifts of Ti, Cr, Fe and Co between gases by 0.45 eV on average, or 18% (HSE06 by 0.30 eV). The scale of Ti is set in a metallic crystal, and carries over to other materials less well. On such scales r²SCAN's binding energies of gases were off from measurements by -0.1 to +0.1 eV for Sn, -1.2 to -0.3 eV for Ti, -1.1 to -0.3 eV for Cr, +0.3 to +0.4 eV for Fe and +0.2 to +0.9 eV for Co (at most 0.3%), and no other element was tested. A distance between such a line and another element's has that error too, and shifts between like compounds should be surer. On the molecules by which we chose the PAW files, r²SCAN's shifts differed on average from those of all-electron PySCF, whose whole core relaxes, by 0.09 eV for Ti (3%; 3 molecules; 0.10 eV in the final-state part alone), 0.09 eV for Cl (3%; 7 molecules; 0.03 eV in the final-state part alone), 0.18 eV for Si (7%; 6 molecules; 0.11 eV in the final-state part alone) and 0.04 eV for Ge (1%; 5 molecules; 0.10 eV in the final-state part alone). In tests on a few insulators and semiconductors, a line moved by 0.03 eV on average and 0.16 at most with the holes twice as far apart, at the same coverage (21 holes, in PBEsol); by 0.03 eV on average and 0.10 at most with a thicker slab (9 holes, in PBEsol); by 0.01 eV on average and 0.08 at most with a finer k-mesh (15 holes, in PBEsol); by 0.03 eV on average and 0.13 at most with a cutoff of 600 eV and exact projectors (9 holes, in r²SCAN). Between our thin slabs of one compound, the distance of the substrate's own lines from each other varies by up to about 0.4 eV (0.7 in SrTiO₃). No shift of a surface species from a free molecule was checked against measurements, and such a one also has the error of the face's vacuum level. The lines are for this coverage, and include the field of the species in the other cells. In three PBEsol tests outside metals, a quarter of the coverage moved a line by 0.14 to 0.37 eV, or 14 to 27% of the species' change to the vacuum level. A line also depends on its structure: bonds 0.02 Å shorter moved one molecule's Hf 4f by 0.22 eV.", "substrate": {"about": "Its own lines are of a hole on one atom near the clean slab's middle, which is only 4 Å under its outermost atoms, moved by their initial-state shifts to the mean of that element's atoms there.", "binding_energy_eV": {"Si 2p3/2": {"r²SCAN": 104.21, "HSE06": 104.23, "PBEsol": 104.29}, "Ge 3d5/2": {"r²SCAN": 33.92, "HSE06": 33.94, "PBEsol": 33.93}}, "standard_deviation_of_those_atoms'_levels_in_r²SCAN_eV": {"Si": 0.13, "Ge": 0.08}, "electronic_permittivity_in_the_slab's_middle_in_r²SCAN": 13.7, "change_of_the_vacuum_level_from_the_clean_face's_in_r²SCAN_eV": 0.26}, "lines": [{"line": "Ti 2p3/2", "atom": "Ti1", "which_is": "Ti in Cl3Ti, bonded to 3 Cl, and to 2 Ge and 2 Si of the surface", "atoms_like_it_with_itself": 1, "bond_lengths_ang": {"Cl": [2.2, 2.46, 2.5], "surface Ge": [2.57, 2.67], "surface Si": [2.95, 3.07]}, "height_over_the_clean_face's_outermost_heavy_atom_ang": 1.2, "doubt": "Its energy was slow to settle, probably as electrons drifted into a level that the hole pulls down. So every functional's value may include some or all of that transfer, and a measured line may be split, or lie higher. ", "binding_energy_eV": {"r²SCAN": 460.64, "HSE06": 460.52, "PBEsol": 460.28}, "shifts": [{"from": "free TiCl4's Ti bonded to 4 Cl", "eV": {"r²SCAN": -4.31, "HSE06": -4.44, "PBEsol": -4.27}, "initial-state_part_in_r²SCAN_eV": -0.81, "final-state_part_in_r²SCAN_eV": -3.5}], "in_r²SCAN": {"bader_charge_without_and_with_the_hole_e": [1.65, 1.3], "species'_gain_of_bader_electrons_with_the_hole": 1.04, "correction_for_the_hole's_images_already_included_eV": 2.31}}, {"line": "Cl 2p3/2", "atom": "Cl2", "which_is": "Cl in Cl3Ti, bonded to Ti, and to Si of the surface", "atoms_like_it_with_itself": 2, "bond_lengths_ang": {"Ti": [2.5], "surface Si": [2.21]}, "height_over_the_clean_face's_outermost_heavy_atom_ang": 1.3, "binding_energy_eV": {"r²SCAN": 204.6, "HSE06": 204.6, "PBEsol": 204.47}, "shifts": [{"from": "free TiCl4's Cl bonded to Ti", "eV": {"r²SCAN": -1.43, "HSE06": -1.46, "PBEsol": -1.56}, "initial-state_part_in_r²SCAN_eV": 0.59, "final-state_part_in_r²SCAN_eV": -2.02}], "in_r²SCAN": {"bader_charge_without_and_with_the_hole_e": [-0.72, -0.06], "species'_gain_of_bader_electrons_with_the_hole": 0.29, "range_of_the_like_atoms'_initial-state_shifts_from_this_one_eV": [0.0, 0.07], "correction_for_the_hole's_images_already_included_eV": 2.49}}, {"line": "Cl 2p3/2", "atom": "Cl3", "which_is": "Cl, bonded to Si of the surface", "atoms_like_it_with_itself": 1, "bond_lengths_ang": {"surface Si": [2.09]}, "height_over_the_clean_face's_outermost_heavy_atom_ang": 1.5, "binding_energy_eV": {"r²SCAN": 203.65, "HSE06": 203.58, "PBEsol": 203.59}, "shifts": [{"from": "free TiCl4's Cl bonded to Ti", "eV": {"r²SCAN": -2.37, "HSE06": -2.48, "PBEsol": -2.44}, "initial-state_part_in_r²SCAN_eV": -0.76, "final-state_part_in_r²SCAN_eV": -1.61}], "in_r²SCAN": {"bader_charge_without_and_with_the_hole_e": [-0.77, -0.03], "species'_gain_of_bader_electrons_with_the_hole": 0.16, "correction_for_the_hole's_images_already_included_eV": 2.56}}, {"line": "Cl 2p3/2", "atom": "Cl4", "which_is": "Cl in Cl3Ti, bonded to Ti", "atoms_like_it_with_itself": 1, "bond_lengths_ang": {"Ti": [2.2]}, "height_over_the_clean_face's_outermost_heavy_atom_ang": 3.4, "doubt": "Its energy was slow to settle, probably as electrons drifted into a level that the hole pulls down. So every functional's value may include some or all of that transfer, and a measured line may be split, or lie higher. ", "binding_energy_eV": {"r²SCAN": 203.52, "HSE06": 203.57, "PBEsol": 203.45}, "shifts": [{"from": "free TiCl4's Cl bonded to Ti", "eV": {"r²SCAN": -2.51, "HSE06": -2.49, "PBEsol": -2.58}, "initial-state_part_in_r²SCAN_eV": -0.5, "final-state_part_in_r²SCAN_eV": -2.01}], "in_r²SCAN": {"bader_charge_without_and_with_the_hole_e": [-0.52, 0.08], "species'_gain_of_bader_electrons_with_the_hole": 0.53, "correction_for_the_hole's_images_already_included_eV": 2.79}}, {"line": "Si 2p3/2", "atom": "Si5", "which_is": "surface Si bonded to Si and 2 Ge, and to Cl and Ti of the species", "atoms_like_it_with_itself": 1, "bond_lengths_ang": {"Si": [2.31], "Ge": [2.41, 2.52], "species Cl": [2.22], "species Ti": [2.95]}, "height_over_the_clean_face's_outermost_heavy_atom_ang": -0.7, "binding_energy_eV": {"r²SCAN": 105.06, "HSE06": 105.15, "PBEsol": 105.07}, "shifts": [{"from": "the substrate's own line", "eV": {"r²SCAN": 0.85, "HSE06": 0.92, "PBEsol": 0.77}, "initial-state_part_in_r²SCAN_eV": 0.77, "final-state_part_in_r²SCAN_eV": 0.08}], "in_r²SCAN": {"bader_charge_without_and_with_the_hole_e": [0.36, -0.39], "correction_for_the_hole's_images_already_included_eV": 2.36}}, {"line": "Ge 3d5/2", "atom": "Ge6", "which_is": "surface Ge bonded to 2 Si and Ge, and to Ti of the species", "atoms_like_it_with_itself": 2, "bond_lengths_ang": {"Si": [2.43, 2.49], "Ge": [2.51], "species Ti": [2.67]}, "height_over_the_clean_face's_outermost_heavy_atom_ang": -0.3, "binding_energy_eV": {"r²SCAN": 33.69, "HSE06": 33.78, "PBEsol": 33.72}, "shifts": [{"from": "the substrate's own line", "eV": {"r²SCAN": -0.23, "HSE06": -0.15, "PBEsol": -0.21}, "initial-state_part_in_r²SCAN_eV": -0.12, "final-state_part_in_r²SCAN_eV": -0.11}], "in_r²SCAN": {"bader_charge_without_and_with_the_hole_e": [-0.33, -0.73], "range_of_the_like_atoms'_initial-state_shifts_from_this_one_eV": [0.0, 0.06], "correction_for_the_hole's_images_already_included_eV": 2.35}}, {"line": "Si 2p3/2", "atom": "Si7", "which_is": "surface Si bonded to 2 Si and Ge, and to Cl and Ti of the species", "atoms_like_it_with_itself": 1, "bond_lengths_ang": {"Si": [2.33, 2.36], "Ge": [2.49], "species Cl": [2.21], "species Ti": [3.07]}, "height_over_the_clean_face's_outermost_heavy_atom_ang": -0.7, "binding_energy_eV": {"r²SCAN": 105.02, "HSE06": 105.11, "PBEsol": 105.03}, "shifts": [{"from": "the substrate's own line", "eV": {"r²SCAN": 0.81, "HSE06": 0.89, "PBEsol": 0.73}, "initial-state_part_in_r²SCAN_eV": 0.68, "final-state_part_in_r²SCAN_eV": 0.13}], "in_r²SCAN": {"bader_charge_without_and_with_the_hole_e": [0.24, -0.56], "correction_for_the_hole's_images_already_included_eV": 2.36}}, {"line": "Si 2p3/2", "atom": "Si8", "which_is": "surface Si bonded to Si and 2 Ge, and to Cl of the species", "atoms_like_it_with_itself": 1, "bond_lengths_ang": {"Si": [2.38], "Ge": [2.42, 2.53], "species Cl": [2.09]}, "height_over_the_clean_face's_outermost_heavy_atom_ang": -0.4, "binding_energy_eV": {"r²SCAN": 104.75, "HSE06": 104.79, "PBEsol": 104.78}, "shifts": [{"from": "the substrate's own line", "eV": {"r²SCAN": 0.54, "HSE06": 0.56, "PBEsol": 0.49}, "initial-state_part_in_r²SCAN_eV": 0.39, "final-state_part_in_r²SCAN_eV": 0.15}], "in_r²SCAN": {"bader_charge_without_and_with_the_hole_e": [0.74, -0.11], "correction_for_the_hole's_images_already_included_eV": 2.37}}], "agreement_of_the_functionals": {"shifts_whose_sign_they_agree_on": 8, "shifts_whose_sign_they_disagree_on": 0, "their_mean_span": "0.12 eV, or 7% of the shifts' mean size"}, "clean_face's_top_atoms'_binding_energies_in_r²SCAN_eV": ["Ge bonded to Si and 2 Ge, 0.0 Å deep: 33.40", "Si bonded to 3 Ge, 0.9 Å deep: 104.36", "Ge bonded to 2 Si and Ge, 0.0 Å deep: 33.38", "Ge bonded to 3 Si, 0.1 Å deep: 33.32", "Si bonded to Si and 2 Ge, 0.9 Å deep: 104.31", "Si bonded to 2 Si and Ge, 0.9 Å deep: 104.28", "Ge bonded to Si and 3 Ge, 1.5 Å deep: 33.81", "Si bonded to Si and 3 Ge, 1.6 Å deep: 104.17"], "structure": {"about": "In Å, with z along the outward normal. The atoms with lines are numbered, and the rest of the species and the slab's nearest atoms follow.", "cell_ang": [[11.067, 0.0, 0.0], [0.0, 11.067, 0.0], [0.0, 0.0, 23.0]], "atoms": ["Ti1 0.00 0.00 0.00", "Cl2 -2.49 0.18 0.10", "Cl3 2.65 -5.37 0.24", "Cl4 0.02 0.33 2.17", "Si5 2.19 0.36 -1.95", "Ge6 -0.45 -2.16 -1.50", "Si7 -2.30 -0.55 -1.97", "Si8 3.33 -6.12 -1.60", "Cl 2.42 -0.47 0.10", "Si 1.25 -1.43 -3.08", "Si -1.33 1.24 -3.09", "Si -4.21 -1.64 -2.82", "Si 4.21 -4.30 -2.86", "Ge 4.14 1.51 -2.77", "Ge 1.43 -7.10 -2.74", "Ge -1.46 -4.10 -2.72", "Ge 0.36 2.04 -1.51", "Ge 5.08 -7.88 -1.11", "Ge -2.82 -2.81 -4.38", "Ge 2.71 2.68 -4.37", "Si -0.04 -0.10 -4.52", "Si 5.45 -5.60 -4.37"]}, "run_times": ["the ground state of a slab in VASP, in PBEsol and then r²SCAN, with its answer to a field (77 atoms): 1,130 s on 16 vCPUs (AMD EPYC).", "the ground state of a slab in VASP, in PBEsol and then r²SCAN and then HSE06 (77 atoms): 2,571 s on 16 vCPUs (AMD EPYC).", "a core hole of a slab in VASP, in PBEsol and then r²SCAN, 8 runs (77 atoms): 305 to 973 s each on 16 vCPUs (AMD EPYC, Intel Xeon).", "a core hole of a slab in VASP, in PBEsol and then r²SCAN and then HSE06, 8 runs (77 atoms): 804 to 1,313 s each on 16 vCPUs (AMD EPYC, Intel Xeon)."]}